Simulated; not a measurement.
{"formula": "NbCoRhCu", "space_group": "F-43m", "property": "optical response and colour of a metal", "method": {"name": "r²SCAN", "program": "dft", "known_error": "In our tests on 21 metals, its reflectance near 633 nm missed the measured one by 4 percentage points in the median, but by 19 to 28 in copper, TiN and AuAl₂, and in an earlier test by 38 in VN."}, "notes": ["The spectrum is that of independent particles, without local fields or spin–orbit coupling. The free electrons' damping isn't calculated, but taken as 0.1 eV. The transitions between bands are smeared by 0.1 eV, and their lifetimes, which would smooth peaks and dips, are left out.", "A reflectance is a flat surface's at normal incidence, and the colour is that of its mirror reflection in daylight. They and ε are means over polarisations. The film is free-standing and has that mean ε, and the sunlight is AM1.5G. The sphere is far smaller than the wavelength, and a value for a range is a mean over photon energy. The dip is the lowest clear local minimum from 390 to 750 nm, and its place is only rough.", "The lowest plasmon is taken as the first energy at which ε₁ rises through zero with an ε₂ under 2, or under 5 if that zero is sharp. The strongest peak of energy loss can lie far higher. Over 8 eV ε₁ often grazes zero, so the plasmon can be many eV wide, and another zero could have counted. Its energy hasn't been tested against measurement.", "The remaining notes are on the crystal's structure and ground state.", "r²SCAN puts the magnetic metals Cr, Fe and Co too low in energy beside many of their compounds, so one that has been made can seem unstable, most of all where that element is among its competing phases.", "r²SCAN can give a metal moments that are too large, or that the real one lacks, and can choose the wrong order."], "caution": "Some of these results are doubtful; see the notes after them.", "structure": {"cell": {"a": 6.003}, "sites": [["Nb", "4a", 0, 0, 0], ["Co", "4c", 0.25, 0.25, 0.25], ["Rh", "4d", 0.75, 0.75, 0.75], ["Cu", "4b", 0.5, 0.5, 0.5]], "relaxed_in": "r²SCAN", "starting_structure": "a calculated one from the Alexandria database"}, "values": {"unscreened_plasma_energy_of_free_electrons_eV": 3.92, "polarisation_of_plasmon_and_onset": "in the direction in which the crystal conducts best", "lowest_plasmon_eV": 14.8, "interband_onset_eV": null, "reflectance_percent": {"450 nm": 59, "550 nm": 55, "633 nm": 57, "650 nm": 57}, "permittivity_at_633_nm": {"ε1": 7.2, "ε2": 30}, "dip_in_reflectance": {"wavelength_nm": 520, "reflectance_percent": 53}, "interband_ε2": {"0.5 eV": 50, "0.75 eV": 40, "1 eV": 32, "1.25 eV": 33, "1.5 eV": 33, "2 eV": 29, "3 eV": 26, "5 eV": 9.7}, "colour_CIELAB": {"L*": 79, "a*": 4, "b*": -3, "C*": 5}, "sunlight_absorbed_by_an_opaque_piece_percent": 41, "daylight_through_a_10_nm_film_percent": 16, "width_of_hyperbolic_range_eV": null, "absorption_of_a_small_sphere_in_water_um2_per_um3": {"400 to 700 nm": 8.5, "700 to 1350 nm": 3.7}, "mean_interband_ε2_from_800_to_2500_nm": 36}, "ground_state": {"method": "r²SCAN", "program": "dft", "energy_above_hull_meV_per_atom": 65, "magnetic_order": "antiferromagnetic"}, "notes_on_the_results": {"notes": ["The free electrons' plasma energy is 3.92 eV (4.1 along a, 4.1 along b and 3.4 along c). The plasmon is given for light polarised in the direction in which the crystal conducts best. That polarisation's ε₁ first rises through zero at 0.84 eV, but with an ε₂ of 33 that is too damped to count as a plasmon. The lowest zero that is sharp, or has little loss, is the plasmon at 14.80 eV.", "Up to 8 eV, the mean ε₂ of the transitions between bands has a local peak of 32 at 2.8 eV. For light polarised in the direction in which the crystal conducts best, the ε₂ of the transitions between bands is already over 1 at 0.3 eV, the lowest energy that is looked at, so no onset is given. A clear window, in which it stays under 1 just above the plasmon, is looked for only where the plasmon lies under 5 eV.", "The absorption of a small sphere of it in water has no strong, clear peak between 0.5 and 5 eV, but rises to 54 μm² per μm³ by 5 eV. The sphere's plasmon needs ε₁ near −3.5 and a small ε₂.", "From 0.45 eV to 0.84 eV, ε₁ is negative for one polarisation and positive for another, and that is the widest of several such stretches. But to count as hyperbolic it has to be larger in size than ε₂ in both, and no such range is 0.05 eV wide. Within that stretch it comes nearest at 0.67 eV, where ε is −11 + 44i along a and 14 + 55i along c.", "r²SCAN puts the filled d bands of Cu too high, so any transitions from them begin too low, in a true metal by some tenths of an eV. These are the figures of the magnetic order that is given, and can change much with that order. The plasma energy and colour can be far off if the moments are false. Its magnetic order, with its orbitals, has less symmetry than the structure, and so adds to any difference between polarisations. Domains, or warmth, would average that part out.", "The order of its spins splits polarisations that the structure makes alike, so its contrast between polarisations and any hyperbolic range may owe something to that order, and aren't given as values.", "The remaining notes are on the crystal's structure and ground state.", "In its magnetic order, a distortion strains the crystal by up to 2.6%, which is averaged out in the structure that is given."]}, "run_times": {"this_property": ["r²SCAN single point with independent-particle optics (8 atoms, 810 k-points, 405-point k-mesh for the optics, 132 bands, k·p interpolation between the k-points, spin-polarised): 3.0 min on 4 vCPUs (AMD EPYC)."]}}